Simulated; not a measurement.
{"formula": "GdBiSe3", "space_group": "R3m", "property": "refractive index and optical absorption", "method": {"name": "r²SCAN+rVV10 by independent particles, moved to HSE06's gap, without excitons, local fields, phonons or spin–orbit coupling", "program": "dft", "known_error": "In our test on PbTe, whose gap spin–orbit coupling nearly closes, this method falsely made it a solar cell of 28% efficiency."}, "notes": ["In a magnet one shift for all transitions is crude, and those within an ion's own shell, which colour many such crystals, are missing. Local fields would lower the index and the absorption most for light polarised perpendicular to its layers. In our tests on four layered semiconductors, that index less the one within the layers was 0.2 to 0.6 too high, so a large birefringence may be half the real one, and a small one many times too small or of the wrong sign. If p, d or f levels of Bi form a band edge, spin–orbit coupling mixes them, which can brighten a weak or forbidden transition, though not one that parity forbids, and can shrink the spread between polarisations. r²SCAN+rVV10 misplaces the f levels of Gd, so the transitions from or to them are unreliable.", "The onsets share the error of HSE06's gap. In our tests on 56 compounds of Tl, Pb or Bi, HSE06 without spin–orbit coupling missed the measured gap by 0.5 eV on average, and was usually too wide.", "The remaining notes are on the crystal's structure and ground state.", "Without spin–orbit coupling, the gap in r²SCAN+rVV10 of a compound of Pb, Bi or Po can be far wider than the real one, as it is in PbTe and Bi₂Te₃.", "With spin–orbit coupling a gap in r²SCAN+rVV10 is usually too narrow, so it needn't be nearer the real one than the gap without.", "r²SCAN+rVV10 can choose the wrong magnetic order, or give one to a crystal that really has none."], "caution": "Some of these results are doubtful; see the notes after them.", "structure": {"cell": {"a": 4.152, "c": 29.1}, "sites": [["Gd", "3a", 0, 0, 0], ["Bi", "3a", 0, 0, 0.201], ["Se", "3a", 0, 0, 0.3819], ["Se", "3a", 0, 0, 0.6041], ["Se", "3a", 0, 0, 0.8156]], "relaxed_in": "r²SCAN+rVV10", "starting_structure": "a calculated one, made by putting other elements into a structure from the Materials Project or the Crystallography Open Database and relaxing it with the learned potential PET-OMat"}, "values": {"refractive_index_at_long_wavelengths": 3.2, "electronic_permittivity": 10.2, "refractive_index_at_589_nm": 3.97, "refractive_index_at_589_nm_by_polarisation": {"across c": 4.15, "along c": 3.59}, "birefringence_at_long_wavelengths": 0.214, "birefringence_at_589_nm": 0.559, "abbe_number": null, "onset_of_direct_absorption_at_1_per_μm_eV": 1.7, "onset_above_band_gap_eV": 0.11, "onset_of_direct_absorption_at_10_per_μm_eV": 2.28, "direct_absorption_at_589_nm_per_μm": 5.6, "efficiency_of_an_ideal_solar_cell_0.5_μm_thick_by_direct_absorption_percent": 26.9}, "ground_state": {"method": "r²SCAN+rVV10", "program": "dft", "energy_above_hull_meV_per_atom": 54, "magnetic_order": "antiferromagnetic"}, "notes_on_the_results": {"notes": ["Spin–orbit coupling takes much of r²SCAN+rVV10's gap, so this spectrum, which lacks it, may be far from the real one.", "Every transition is moved up by 0.22 eV, which makes the least direct gap 1.59 eV, as in HSE06. That is also its band gap.", "The transition across r²SCAN+rVV10's least direct gap is weak: its Kane energy 2|p|²/m is 0.66 eV, as a mean over polarisations (0.00 across c and 2.0 along c). The first transition at that point whose mean Kane energy is 1 eV or more lies 0.50 eV higher.", "Some polarisation reaches 1 per μm at 1.63 eV, and at 1.74 eV all of them do, a spread of 0.11 eV. By axis, it is first reached at 1.74 eV across c and 1.63 eV along c.", "Up to 9 eV, the mean ε₂, smoothed by 0.1 eV, has a peak of 20 at 4.0 eV.", "Light of 589 nm lies above the direct gap, so the index there is the real part of a complex one, which we haven't tested and which can change fast with the wavelength. The mean index rises by 0.4483 from 656 to 486 nm, for an Abbe number of 6.6, which doesn't count, since the crystal absorbs at or near those wavelengths.", "Sunlight (AM1.5G) offers 25.9 mA/cm² above the band gap of 1.59 eV, of which a film 500 nm thick on a mirror, with no reflection at its front, absorbs 22.7. With only the radiative loss of a perfect absorber with that gap, a film's efficiency would be 26.9%.", "Spin–orbit coupling, which is left out, narrows the band gap by an estimated 0.65 eV, and may move the onsets by as much. The absorption at 589 nm could then be much stronger. A solar cell's efficiency could be far from this one.", "The remaining notes are on the crystal's structure and ground state.", "The ground state's band edges weren't searched for again with spin–orbit coupling, so its gap with that may be too wide."]}, "run_times": {"this_property": ["HSE06 single point with band energies (20 atoms, 15 k-points, bands at 3 k-points, spin-polarised): 94 s on 32 vCPUs (Intel Xeon).", "PBEsol+U single point (20 atoms, 6 k-points, spin-polarised): 47 s on 4 vCPUs (AMD EPYC 7R43).", "HSE06 single point (20 atoms, 15 k-points, spin-polarised): 6.0 min on 16 vCPUs (AMD EPYC).", "r²SCAN+rVV10 single point with independent-particle optics (20 atoms, 128 k-points, 312 bands, k·p interpolation between the k-points, spin-polarised): 5.3 min on 16 vCPUs (Intel Xeon).", "r²SCAN+rVV10 single point with independent-particle optics (20 atoms, 128 k-points, 1 k-point for the optics, 80 empty bands, spin-polarised): 5.6 min on 16 vCPUs (Intel Xeon).", "Together these used 5.4 vCPU-hours."]}}